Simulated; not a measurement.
{"formula": "Sr8V6O19", "space_group": "C2", "property": "lattice thermal conductivity", "of": {"temperature_K": 300}, "method": {"name": "the phonons' Boltzmann equation with three-phonon, four-phonon and isotope scattering but none by spins, and wave-like tunnelling between branches, on forces from r²SCAN+U", "program": "The DFT code, phono3py 4.13 and FourPhonon 1.3, with our own scripts for the force constants", "known_error": "Our test against measurement left out runs that failed such a check."}, "notes": ["Those differ slightly, which adds to the error of any difference between the runs, and can by itself fail a check.", "The crystal is taken as perfectly ordered, and any mixing of its elements on one kind of site, as in a solid solution, would usually lower the conductivity, and greatly if their masses differ widely.", "The forces are those of the ferrimagnetic state that was calculated, at 0 K. Heat that the spins carry is left out, and so is their scattering of phonons. That scattering would lower the lattice's part, above all where the spins are disordered. In our test at 300 K, MnF₂, MnO and MnTe, and NiO and Fe₂O₃ with a U, came out at 0.7 to 1.4 times their measured conductivities, but Cr₂O₃ at 3.4 times.", "An element's sites are numbered in the order in which the structure lists them.", "Wavevectors q are in the reciprocal axes of the conventional cell. After ≡ comes the shortest equivalent one.", "The remaining notes are on the crystal's structure and ground state.", "In our tests on oxides, the gap in r²SCAN with a U missed measured ones by 0.5 eV on average, and was about as often too wide as too narrow.", "r²SCAN+U can choose the wrong magnetic order, or give one to a crystal that really has none.", "With a U, an order of the d orbitals can distort a crystal far more than it really does."], "caution": "Some of these results are doubtful; see the notes after them.", "structure": {"cell": {"a": 5.508, "b": 27.865, "c": 5.508, "beta": 90.47}, "sites": [["Sr", "2a", 0, 0, 0], ["Sr", "2a", 0, 0.1324, 0], ["Sr", "2a", 0, 0.7281, 0], ["Sr", "2a", 0, 0.8626, 0], ["Sr", "2b", 0, 0.229, 0.5], ["Sr", "2b", 0, 0.3627, 0.5], ["Sr", "2b", 0, 0.4995, 0.5], ["Sr", "2b", 0, 0.6303, 0.5], ["V", "2a", 0, 0.2924, 0], ["V", "2a", 0, 0.4273, 0], ["V", "2a", 0, 0.57, 0], ["V", "2b", 0, 0.0729, 0.5], ["V", "2b", 0, 0.7849, 0.5], ["V", "2b", 0, 0.9385, 0.5], ["O", "2a", 0, 0.2222, 0], ["O", "2a", 0, 0.3623, 0], ["O", "2a", 0, 0.4928, 0], ["O", "2a", 0, 0.64, 0], ["O", "2b", 0, 0.1413, 0.5], ["O", "2b", 0, 0.7193, 0.5], ["O", "2b", 0, 0.9994, 0.5], ["O", "4c", 0.2314, 0.7977, 0.7304], ["O", "4c", 0.2394, 0.5674, 0.2387], ["O", "4c", 0.2404, 0.9246, 0.7403], ["O", "4c", 0.2405, 0.9245, 0.2597], ["O", "4c", 0.247, 0.7938, 0.2519], ["O", "4c", 0.2483, 0.0669, 0.2524]], "relaxed_in": "r²SCAN+U (U = 1 eV on V)", "starting_structure": "a calculated one from the Materials Project"}, "values": {"conductivity_W_per_m_K": null}, "ground_state": {"method": "r²SCAN+U", "program": "dft", "energy_above_hull_meV_per_atom": 6, "magnetic_order": "ferrimagnetic"}, "notes_on_the_results": {"notes": ["The conductivity isn't settled, since the fitted force constants miss the cubic forces by 34.1%, where the limit is 25%. That is a failure of the fit, which in a magnet or a metal can come of the electrons changing their state as the atoms move.", "The solution itself came to 2.56 W/(m K), as a mean over directions. That and the figures below may be far off, and count as no values. The force constants were fitted to the forces in 142 randomly displaced supercells, with Born charges found by perturbation theory with PBEsol+U, on the crystal as relaxed in that, with a U of 2.4 eV on V.", "By direction, the solution came to 2.71 W/(m K) along a, 2.24 along b and 2.73 along c, and its principal values are 2.24, 2.62 and 2.82. The lowest lies along b.", "The heat capacity is 2.62 MJ/(m³ K). In displacements as large as classical thermal motion's, the cubic forces are 17% of the harmonic ones. The strongest bonds set that figure, which says little of a loosely held atom. Over all the modes, most of which carry little heat, the phonons' widths are on average 2.7% of their frequencies. Four-phonon collisions make 9% of the scattering of those that carry the heat.", "Half of the heat is carried by phonons below 68 cm⁻¹, and nine tenths below 233, in a spectrum that reaches 853 and whose widest gap runs from 732 to 845. Half is carried by free paths of over 17 nm, in modes that hold 0.64% of the heat capacity. Half is carried by phonons that are faster than 3.1 km/s, and half by those that live longer than 4.9 ps. These medians follow whichever modes still carry the heat, so more scattering can raise them.", "By frequency, in steps of 50 cm⁻¹ from zero, the shares of the heat are 34, 40, 6, 6, 5, 3 and 1%, with 4% above 350. By branch, counted from the lowest at each wavevector, the first 6 carry 22, 24, 13, 6, 6 and 2%, and the other 93 together 26%.", "These are the 8 modes with the largest shares of the heat on this mesh of 150 wavevectors, each with its number of equivalent wavevectors, its frequency, speed and lifetime, and their joint share: branch 3 at q = (0, 1/3, 0), ×2, 27 cm⁻¹, 6.8 km/s, 43 ps, 6.8%; branch 2 at q = (0, 1/3, 0), ×2, 15 cm⁻¹, 3.6 km/s, 95 ps, 4.3%; branch 1 at q = (0, 1/3, 0), ×2, 14 cm⁻¹, 3.5 km/s, 94 ps, 4.0%; branch 3 at q = (0, 2/3, 0), ×2, 54 cm⁻¹, 6.6 km/s, 12 ps, 2.5%; branch 1 at q = (1/5, 1/3, 0), ×4, 42 cm⁻¹, 3.4 km/s, 7.3 ps, 2.5%; branch 2 at q = (0, 1/3, 1/5), ×4, 47 cm⁻¹, 3.2 km/s, 7.5 ps, 2.4%; branch 5 at q = (0, 1/3, 1/5), ×4, 85 cm⁻¹, 4.0 km/s, 4.8 ps, 2.3%; branch 2 at q = (1/5, 1/3, 0), ×4, 45 cm⁻¹, 3.2 km/s, 7.7 ps, 2.3%. The modes nearest Γ also stand for the longer waves that the mesh misses, so their shares, and those of the lowest frequencies, depend on the mesh.", "It would be 7% higher without four-phonon scattering, the same with one isotope of each element, and 1% lower by relaxation times, which treat every collision as resisting the flow. Tunnelling between modes gives 28% of it, or 0.71 W/(m K), which is left out of the shares of the heat above. Our own correction for the longest sound waves, which phono3py's mesh samples poorly, has taken 5% off the conductivity. In grains of 100 nm, whose walls scatter every phonon, it is 2.20 W/(m K), or 86% as much. That includes 0.71 W/(m K) of tunnelling, which was calculated again with the walls' scattering added to the modes' widths. Of the heat in those grains, tunnelling aside, half is carried below 79 cm⁻¹ and nine tenths below 250, and the lowest three branches carry 52%. With tunnelling, the conductivity within such a grain is 2.47 W/(m K) along a, 1.64 along b and 2.50 along c. Tunnelling isn't calculated again for the mean values without four-phonon scattering and with one isotope of each element, but is held at 0.71 W/(m K).", "By the fitted force constants, the lowest optical mode at Γ is 71 cm⁻¹, with 56% of its kinetic energy on Sr (14% on Sr5 and 13% on Sr1), 27% on O and 18% on V; and the lowest mode of the waves that double the cell, at the zone-boundary point q = (1, 0, 0) ≡ (0, 1, 0), is 37 cm⁻¹, moving the atoms mostly along c, with 52% of its kinetic energy on Sr (11% on Sr7 and 11% on Sr1), 25% on V and 23% on O. Under 40 cm⁻¹ the fit can be off by tens of cm⁻¹, and can hide a weak instability. A mode can be low because its atoms are heavy, so these shares needn't show which atom is held most loosely.", "A separate calculation of its harmonic spectrum, by frozen waves, found no imaginary mode at its own wavevectors.", "The remaining notes are on the crystal's structure and ground state.", "The crystal's relaxation began in space group Amm2 with 33 atoms in the primitive cell, and didn't keep that symmetry."]}, "run_times": {"this_property": ["Drawing of randomly displaced supercells: 6 s on 4 vCPUs (AMD EPYC).", "r²SCAN+U single point, 69 runs (spin-polarised): from 8 s (99 atoms, 16 k-points) to 36 s (165 atoms, 16 k-points) on one H100 GPU, summing to 18 min.", "r²SCAN+U single point, 66 runs (spin-polarised): from 2.7 min (99 atoms, 20 k-points) to 42 min (165 atoms, 16 k-points) on 16 vCPUs, summing to 10 h.", "r²SCAN+U single point, 7 runs (165 atoms, 20 k-points, spin-polarised): 7.5 to 18 min each on 32 vCPUs (AMD EPYC), summing to 85 min.", "r²SCAN+U single point, with its SCF unconverged (132 atoms, 16 k-points, spin-polarised): 34 min on 32 vCPUs (AMD EPYC).", "r²SCAN+U single point, 2 runs (spin-polarised): 2.6 h (165 atoms, 20 k-points) and 6.1 h (132 atoms, 16 k-points) on 32 vCPUs (AMD EPYC).", "r²SCAN+U single point (165 atoms, 10 k-points, spin-polarised): 2.3 min on one H100 GPU.", "r²SCAN+U single point (165 atoms, 10 k-points, spin-polarised): 80 min on 16 vCPUs (AMD EPYC).", "PBEsol+U single point, 2 runs (33 atoms, 24 k-points, spin-polarised): 74 to 87 s each on 4 vCPUs (Intel Xeon).", "PBEsol+U single point (33 atoms, 120 k-points, spin-polarised): 2.1 min on 16 vCPUs (Intel Xeon).", "PBEsol+U search for the lowest filling of the orbitals (33 atoms, 9 k-points, spin-polarised, light settings): 6.0 min on 4 vCPUs (Intel Xeon 6975P-C).", "PBEsol+U relaxation, 2 runs (33 atoms, spin-polarised): 5 s (100 k-points, 2 steps) and 9 s (48 k-points, 11 steps) on one H100 GPU.", "PBEsol+U single point with band energies (33 atoms, 100 k-points, bands at 142 k-points, spin-polarised): 1.9 min on 16 vCPUs (AMD EPYC).", "PBEsol+U single point with band energies (33 atoms, 100 k-points, bands at 70 k-points, spin-polarised): 6 s on one H100 GPU.", "PBEsol+U DFPT permittivity and Born charges with their ground state (33 atoms, 100 k-points, 384-point k-mesh for the field's response in a reduced basis, spin-polarised): 18 min on one H100 GPU.", "phono3py and FourPhonon, phonon Boltzmann transport with three-phonon scattering and randomly sampled four-phonon processes, after a fit of force constants to given forces (33 atoms, 150 three-phonon q-points): 33 min on 32 vCPUs (AMD EPYC).", "Together these used 549 vCPU-hours and 38 min of an H100."]}}